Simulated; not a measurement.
{"material": "amorphous Si₇₀N₃₀ at 2.607 g/cm³", "nominal_atomic_percent": {"N": 30.0, "Si": 70.0}, "how_its_cells_were_made": "Learned potentials (NEPs) cooled 6 melts of about 100 atoms (starting temperature 3100 to 3200 K) at 5.4 to 22 K/ps, at the stated density. Of several coolings of each, the amorphous one of lowest energy was annealed by the learned potential PET-MAD. The amorphous ones were 6 from NEP89. VASP, in r²SCAN+rVV10 without spin, then relaxed each glass's atoms at 0 K. Springs hindered gas molecules from forming while it was hot. The density is an input. So fast a quench leaves far more dangling bonds than a real film has, and the composition may really crystallise or unmix.", "cell": "Number 4 of 6. One cell's values scatter about the glass's.", "atoms_in_the_cell": {"N": 30, "Si": 70}, "structure": {"method": "A learned potential's quench, last relaxed in r²SCAN+rVV10 by our DFT code.", "cubic_cell_side_angstrom": 11.497, "positions_angstrom": {"N": [[7.18, 11.05, 3.65], [10.29, 10.35, 8.26], [7.33, 2.6, 5.01], [1.74, 2.43, 4.84], [0.3, 0.44, 6.09], [0.48, 9.3, 2.22], [8.57, 9.74, 5.92], [10.19, 2.57, 4.89], [0.08, 9.86, 10.88], [1.29, 3.03, 0.67], [9.01, 0.79, 6.55], [2.35, 4.82, 3.39], [8.9, 1.34, 10.39], [7.35, 0.12, 0.89], [8.82, 10.05, 10.68], [10.22, 11.44, 1.18], [3.03, 2.1, 2.52], [0.11, 1.75, 2.76], [4.54, 0.28, 0.84], [5.99, 10.04, 10.44], [9.97, 11.43, 4.07], [4.48, 3.41, 4.62], [9.19, 9.06, 3.18], [4.08, 2.84, 0.08], [8.67, 1.81, 2.65], [6.08, 1.27, 10.19], [7.6, 11.14, 8.47], [5.82, 1.87, 2.66], [1.6, 0.11, 1.07], [7.5, 2.43, 8.04]], "Si": [[5.16, 6.5, 2.26], [11.23, 7.98, 5.52], [0.64, 5.02, 3.81], [3.2, 8.77, 0.27], [8.71, 2.97, 3.98], [10.28, 0.94, 5.44], [2.58, 3.76, 11.26], [10.73, 6.17, 2.38], [9.8, 4.7, 9.2], [5.69, 2.18, 4.4], [7.55, 1.22, 9.26], [4.49, 4.38, 6.11], [1.58, 9.29, 10.18], [0.2, 10.53, 0.97], [5.15, 2.75, 10.18], [6.57, 5.27, 6.56], [6.15, 7.95, 3.82], [10.83, 8.4, 3.19], [0.68, 1.46, 9.15], [10.24, 9.45, 9.86], [5.36, 7.66, 0.22], [5.65, 10.31, 4.31], [4.79, 8.82, 7.53], [7.71, 4.16, 8.32], [3.37, 7.03, 8.39], [7.04, 5.34, 1.28], [8.89, 0.02, 0.07], [8.68, 10.34, 4.27], [11.2, 3.71, 0.4], [5.95, 0.02, 11.38], [7.49, 1.64, 6.48], [7.49, 9.79, 9.57], [5.51, 0.4, 6.05], [7.91, 8.29, 2.35], [9.0, 8.05, 6.25], [6.53, 4.56, 10.44], [4.96, 6.24, 9.92], [2.95, 3.23, 3.84], [2.44, 6.09, 0.16], [1.93, 0.81, 5.52], [6.12, 7.01, 8.0], [3.04, 6.27, 6.16], [1.22, 9.02, 6.97], [7.85, 7.36, 0.28], [1.11, 7.49, 8.77], [8.66, 5.17, 3.1], [3.94, 3.02, 8.05], [10.14, 0.87, 2.63], [8.2, 7.76, 8.49], [3.24, 8.68, 5.81], [3.06, 11.08, 0.22], [10.27, 2.4, 10.18], [7.7, 6.52, 4.92], [7.23, 0.84, 2.45], [1.86, 3.5, 8.96], [8.85, 10.77, 7.33], [1.5, 1.7, 1.73], [0.05, 6.03, 0.16], [2.65, 11.33, 9.42], [4.46, 9.69, 9.64], [0.19, 2.85, 4.1], [3.55, 0.81, 7.32], [0.29, 11.1, 7.65], [2.19, 8.75, 2.48], [0.7, 5.9, 5.96], [2.86, 6.2, 2.44], [3.19, 10.31, 4.08], [9.67, 6.96, 10.23], [0.37, 5.24, 8.2], [4.43, 1.87, 1.54]]}}, "density": {"method": "It's an input.", "g_per_cm3": 2.61}, "pressure": {"method": "The static pressure at that density, in r²SCAN+rVV10 by our DFT code.", "known_error": "It was within 1.5 GPa of VASP's in 19 films. It depends on the quench, and isn't a prediction of a deposited film's stress.", "gpa": -1.4}, "thermal_conductivity": {"method": "Calculated by the harmonic theory of Allen and Feldman, in r²SCAN+rVV10 without spin, by our plane-wave PAW DFT code. That relaxed the cell's atoms again at its volume, to 0.003 eV/Å, and found its force constants by perturbation theory, at 500 eV and the k-point (¼, ¼, ¼). They were interpolated to 4×4×4 wavevectors. The long-ranged forces of the Born charges are left out in this cell, where the filled and empty levels at that k-point, which may be a defect's, lie within 0.5 eV, and the levels there are smeared by 0.05 eV. A mode's diffusivity sums its couplings to the others by the heat flux, and we gave that sum's delta function a Gaussian's standard deviation of 1.3 meV, which is four spacings of the lower half of the modes. The modes have Bose–Einstein statistics, and the structure is frozen at every temperature. Anharmonicity, the long free paths of sound waves, any electrons' heat and a film's interfaces are left out.", "known_error": "It failed its check, and can read far too low. For 17 films of silicon nitride, silicon and carbon at room temperature, it gave a median 0.7 of the measured value, and 0.4 to 1.0 for eight in ten. It told them apart no better than one constant does. Hydrogenated silicon came out at a third of the measured value, and a bulk diamond-like carbon at under a tenth. Three carbon films read 0.8 to 1.5 at room temperature, and 0.4 to 0.9 at 100 K.", "cautions": ["Some of these results are doubtful; see the notes after them."], "at_300_k_w_per_m_k": 0.861, "along_x_y_and_z_at_300_k_w_per_m_k": [1.02, 0.673, 0.893], "by_temperature_w_per_m_k": {"100 K": 0.434, "150 K": 0.618, "200 K": 0.735, "250 K": 0.81, "300 K": 0.861, "400 K": 0.921, "500 K": 0.953, "600 K": 0.973}, "notes_on_the_results": {"cautions": ["In this cell, halving or doubling the Gaussian changes the value at 100 K by 15%."]}}, "run_times": ["r²SCAN+rVV10 relaxation, perturbation theory and Allen–Feldman sums in our DFT code (100 atoms): 584 s on 16 vCPUs (AMD EPYC)."]}